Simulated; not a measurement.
{"formula": "GaBO3", "space_group": "R-3c", "property": "relaxed structure and ground state", "method": {"name": "RPBE", "program": "dft", "in_general": "The crystal is relaxed with density functional theory in a plane-wave PAW code, using RPBE, a GGA functional, with spin. DFT starts from a learned potential's guess (PET-MAD or PET-OMat) where that lies near the starting structure, and from the starting structure too where the guess goes far. A few collinear magnetic orders are tried wherever a moment survives, and the relaxation keeps the starting symmetry unless such an order lowers it. All this is at 0 K, for perfectly ordered crystals, without zero-point energy, spin–orbit coupling, a Hubbard U or long-range dispersion forces."}, "structure": {"cell": {"a": 4.66, "c": 14.63}, "sites": [["Ga", "6b", 0, 0, 0], ["B", "6a", 0, 0, 0.25], ["O", "18e", 0.2987, 0, 0.25]], "relaxed_in": "RPBE", "starting_structure": "a measured one from the Crystallography Open Database", "before_relaxation": {"space_group": "R-3c", "cell": {"a": 4.566, "c": 14.176}, "sites": [["Ga", "6b", 0, 0, 0], ["B", "6a", 0, 0, 0.25], ["O", "18e", 0.302, 0, 0.25]]}}, "values": {"volume_Å3_per_atom": 9.17, "density_g_per_cm3": 4.65, "formation_energy_eV_per_atom": -1.923, "band_gap_eV": 3.55, "least_direct_gap_eV": 3.55, "magnetic_order": "none"}, "measured": ["Measured at 100 K: a = 4.566 Å and c = 14.176 Å (Wang et al., Crystals, 2015; COD 1520321). The relaxed volume is 7.5% larger. In the measured cell, the relaxed fractional coordinates put every atom within 0.02 Å of its measured place."], "notes_on_the_results": {"notes": ["Relaxed GaBO₃: space group R-3c, 10 atoms in the primitive cell, 9.17 Å³ per atom, 4.65 g/cm³", "Neighbours: Ga has 6 O at 2.04 Å [GaO₆ octahedron]. B has 3 O at 1.39 Å. O has 1 B at 1.39 Å and 2 Ga at 2.04 Å. The shortest Ga–Ga distance is 3.63 Å.", "Formation energy: −1.923 eV per atom, from α-Ga (space group Cmce), α-rhombohedral B (space group R-3m) and O₂ molecules.", "Magnetism: no moments survive from a start with parallel spins.", "Band gap (RPBE): 3.55 eV, direct, at Γ."]}, "run_times": {"this_calculation": ["RPBE single point, 2 runs (10 atoms): 8 s (448 k-points) and 9 s (100 k-points, spin-polarised) on 4 vCPUs (Intel Xeon).", "RPBE relaxation (10 atoms, 100 k-points, 6 steps): 9 s on 4 vCPUs (Intel Xeon).", "RPBE single point with band energies, 2 runs (10 atoms, 100 k-points): 8 s (bands at 14 k-points) and 10 s (bands at 90 k-points) on 4 vCPUs (Intel Xeon).", "Together these used 2.9 vCPU-minutes."]}}